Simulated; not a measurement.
{"formula": "Ce2BiO2", "space_group": "I4/mmm", "property": "orbital make-up of the electronic states", "method": {"name": "r²SCAN, with Löwdin's projections of the states", "program": "our DFT code", "known_error": "In our tests on 61 crystals, our DFT code and VASP agreed within 0.05 eV on a centre and 1 point on a share nine times in ten, but another choice of orbitals often changes a share by 10 to 60% of itself, and typically moves a centre by 0.1 eV, or by 0.3 for an early metal's d and 0.7 for a metal's p."}, "notes": ["Our DFT code projects the states on free atoms' orbitals, made orthogonal by Löwdin's method, and our own script averages over energy, so counts and shares are approximate.", "A shell's centre is the mean energy of the middle 80% of its filled states, over all its element's atoms, and its marks are the means around their 10% and 90% points. Its count includes its share of the bonds, so a formally empty shell has one too.", "What a shell has below the lowest energy that is counted, as in the 2s bands of N, O and F, is left out, so its count can be short.", "Energies are from the Fermi level, and states are counted down to −12 eV, or −17 for Bi 6s. A shell may have gaps between its marks, so its centre is a mean and needn't be a level. Weight in a distant band can pull a mark far out, and the centre too.", "Densities of states are of both spins, and are converged to about 5%, except beside narrow peaks and in dips. Those at the Fermi level are averaged over about 0.1 eV, so beside a steep edge they take in its tail.", "The rest of the states lies in shells that aren't named, such as most elements' outer s, or in no orbital, as between the atoms. Most metals' empty p shells aren't projected on, so their neighbours' counts and shares take in part of that weight.", "The d shell of Ce is wide enough to take in part of the neighbours' states, so its weight in the filled states and at the Fermi level can be too high.", "These states are calculated without spin–orbit coupling, which would split Bi 6p and Ce 4f.", "The remaining notes are on the crystal's structure and ground state.", "r²SCAN leaves the 4f electron of trivalent Ce at the Fermi level, which can make an insulator a metal. A partly filled 4f shell has several states in r²SCAN, and a calculation can end in one that is up to 0.1 eV per atom above the lowest.", "Without a U, r²SCAN can turn an insulating oxide or halide with moments into a metal.", "r²SCAN can give a metal moments that are too large, or that the real one lacks, and can choose the wrong order."], "caution": "The crystal's structure or ground state is in some doubt; see the notes after the results.", "values": {"filled_shells": {"Ce 5d": {"electrons_per_atom": 1.4, "centre_eV": -4.27, "lower_mark_eV": -6.7, "upper_mark_eV": -1.2}, "Ce 4f": {"electrons_per_atom": 1.2, "centre_eV": -0.67, "lower_mark_eV": -4.3, "upper_mark_eV": 0.0}, "Bi 6s": {"electrons_per_atom": 1.7, "centre_eV": -10.39, "lower_mark_eV": -10.8, "upper_mark_eV": -9.4}, "Bi 6p": {"electrons_per_atom": 3.6, "centre_eV": -1.76, "lower_mark_eV": -2.9, "upper_mark_eV": -0.7}, "O 2p": {"electrons_per_atom": 4.7, "centre_eV": -4.83, "lower_mark_eV": -5.5, "upper_mark_eV": -3.8}}, "states_at_the_fermi_level_per_eV_per_atom": 1.02, "mean_states_per_eV_per_atom_in_ranges_from_the_fermi_level": {"−1.5 to 0 eV": 0.52, "−0.3 to 0 eV": 1.26, "0 to 0.3 eV": 0.53, "0 to 1.5 eV": 2.04}, "shares_at_the_fermi_level_percent": {"Ce 4f": 79, "Bi 6p": 13, "Ce 5d": 5, "O 2p": 2, "the rest": 1}, "states_at_the_fermi_level_per_eV_per_atom_of_its_element": {"Ce 5d": 0.14, "Ce 4f": 2.01, "Bi 6s": 0.009, "Bi 6p": 0.66, "O 2p": 0.039}}, "structure": {"cell": {"a": 4.021, "c": 13.542}, "sites": [["Ce", "4e", 0, 0, 0.3388], ["Bi", "2a", 0, 0, 0], ["O", "4d", 0, 0.5, 0.25]], "relaxed_in": "r²SCAN", "starting_structure": "a measured one from the Crystallography Open Database"}, "ground_state": {"method": "r²SCAN", "program": "our DFT code", "energy_above_hull_meV_per_atom": 0, "magnetic_order": "ferromagnetic", "kind_of_order_is_decided_in_this_method": false}, "notes_on_the_results": {"notes": ["Within 1.5 eV of the Fermi level the density of states, per eV and atom and averaged over about 0.1 eV, is highest (7.07) at the upper end of that range. Within 1.5 eV of the Fermi level it is lowest (0.17) at −0.80 eV.", "The remaining notes are on the crystal's structure and ground state.", "The magnetic order is undecided, since an order that lay near or below parallel spins in rougher runs has no final run on this structure.", "A distortion to a lower symmetry strains the crystal by up to 0.6% and shifts atoms by up to 0.03 Å, which is averaged out in the structure that is given."]}, "run_times": {"this_property": ["Our DFT code, r²SCAN single point with density of states (10 atoms, 405 k-points, 2,601-point k-mesh for the density of states, spin-polarised): 3.1 min on 16 vCPUs (AMD EPYC)."]}}